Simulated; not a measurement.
{"material": "amorphous Ta₈₁Bi₁₉ oxide", "family": "optical oxide films and glasses", "design": {"base": "Ta", "second": "Bi", "second_percent": 19, "third": null, "third_percent": 0, "fourth": null, "fourth_percent": 0}, "nominal_atomic_percent": {"Bi": 5.74, "O": 69.79, "Ta": 24.47}, "method": "One cell of this glass, which learned potentials quenched from the melt and DFT then relaxed. One cell's values scatter about the glass's. Springs kept the hot anions from pairing. So fast a quench leaves more disorder than a real glass has, and the composition may really crystallise or unmix. VASP then calculated the cells in r²SCAN+rVV10 at one k-point, without spin. A cell counts as relaxed if no force is over 0.15 eV/Å. A learned potential proposes how the ions follow a strain or a field, and directions in which it slides are pinned. That can leave one cell's modulus a fifth too high. The moduli are Voigt's averages, an upper bound. Neighbours are counted within 1.32 times the cation's usual distance to its three nearest anions, and their means are over the cations. The mean bond length averages each kind of bond's median. The formation energy is from the elements' crystals and molecules, whose runs had their own cutoff and k-meshes, with no correction. The electrons' responses are plain r²SCAN's. ε∞ and the Born charges are from our DFT code, by perturbation theory on a 3×3×3 mesh, and the ions' part of κ from its r²SCAN+rVV10 forces at one k-point. For the charges and the ions' part, our DFT code first relaxed each cell's atoms and volume again, in r²SCAN+rVV10. ε∞, the other values and any relaxed structure shown are of the cells as VASP had relaxed them. The spectrum is VASP's, of independent electrons on a 2×2×2 mesh, with the empty bands raised by HSE06's shift. Tauc's line is fitted where α is 30,000 to 200,000 per cm, and no gap is given where it ends well below the cells' lowest transitions. The index is at 633 nm, from our DFT code's ε∞, with that spectrum's dispersion.", "check_against_measurements": {"summary": "Against measurements on dense films and bulk glasses of oxides and oxynitrides, this method's mean error, and its root-mean-square error in a change, were: density 1% low and 5% (45 cases); Young's modulus 18% low and 21% (29 cases); index 1% high and 3% (34 cases); dielectric constant κ 3% low and 37% (76 cases); Tauc gap 13% low and 23% (31 cases, and 1 with no value). Over amorphous materials of all sorts, they were 1% high and 2% for 50 bond lengths, and 1% high and 13% for 53 coordination numbers. No formation energy or thermal conductivity was compared. Those cases had ε∞, the Born charges and the forces from VASP, so the index and κ with our DFT code's haven't been compared with measurements.", "properties": {"density": {"bar": "met", "least_change_taken_as_resolved": "12%"}, "Young's modulus": {"bar": "missed, with an error in a change of 21% (23% among films), against a bar of 11% and 64% for predicting no change", "least_change_taken_as_resolved": "26%"}, "refractive index": {"bar": "missed, with an error in a change of 4.1% among films, against a bar of 3.5% and 19% for predicting no change", "least_change_taken_as_resolved": "7%"}, "dielectric constant κ": {"bar": "missed, with an error in a change of 37% (45% among films), against a bar of 15% and 90% for predicting no change", "least_change_taken_as_resolved": "57%"}, "Tauc gap": {"bar": "missed, with an error in a change of 23%, against a bar of 9% and 39% for predicting no change", "least_change_taken_as_resolved": "26%"}, "mean bond length": {"bar": "missed, with an error in a change of 2.7% among films, against a bar of 2% and 22% for predicting no change", "least_change_taken_as_resolved": "4%"}, "mean coordination number": {"bar": "missed, with an error in a change of 13% (15% among films), against a bar of 10% and 69% for predicting no change", "least_change_taken_as_resolved": "17%"}}}, "atoms_in_the_cell": {"Bi": 6, "O": 69, "Ta": 24}, "density_g_per_cm3": 7.517, "youngs_modulus_gpa": 77.799, "mean_coordination": 5.6, "mean_bond_length_angstrom": 2.015, "formation_energy_ev_per_atom": -2.781, "static_dielectric_constant": 19.391, "refractive_index": 2.116, "tauc_gap_ev": 4.535, "bulk_modulus_gpa": 59.501, "shear_modulus_gpa": 30.341, "electronic_dielectric_constant": 4.281, "hse06_gap_between_levels_at_gamma_ev": 4.55, "failures": [], "structure_from_the_learned_potential": {"cubic_cell_side_angstrom": 11.487, "positions_angstrom": {"Bi": [[2.055, 3.697, 1.373], [6.43, 0.867, 9.137], [8.106, 7.397, 5.076], [10.236, 5.565, 7.208], [4.556, 7.482, 6.781], [10.667, 0.142, 7.244]], "O": [[3.827, 1.494, 6.865], [0.21, 3.55, 11.156], [4.523, 1.954, 9.477], [2.789, 10.516, 7.061], [4.368, 6.664, 4.817], [11.392, 5.74, 2.677], [2.743, 7.189, 2.703], [4.866, 10.923, 8.356], [8.419, 4.475, 7.334], [2.509, 3.673, 6.479], [4.015, 0.047, 4.46], [11.295, 3.888, 8.172], [3.268, 9.906, 2.239], [11.225, 10.04, 5.928], [8.878, 8.134, 9.9], [9.687, 10.939, 3.757], [2.48, 1.077, 1.254], [2.524, 7.829, 0.034], [0.647, 6.392, 9.365], [4.857, 6.576, 1.208], [2.132, 5.27, 11.24], [2.006, 2.564, 9.117], [9.802, 10.3, 11.354], [8.685, 1.37, 1.193], [3.434, 4.486, 2.957], [2.859, 8.462, 9.03], [4.521, 6.489, 9.857], [1.283, 11.088, 9.278], [8.591, 3.582, 3.565], [6.284, 8.51, 8.01], [8.513, 10.426, 7.244], [9.986, 8.169, 4.032], [7.675, 9.471, 4.926], [0.127, 3.65, 4.787], [7.013, 3.499, 9.46], [9.676, 5.585, 9.888], [3.709, 3.082, 0.208], [7.541, 10.324, 9.812], [10.907, 2.998, 2.249], [7.226, 10.575, 1.272], [1.186, 10.984, 3.535], [9.299, 0.957, 5.9], [0.351, 8.602, 2.615], [6.357, 0.257, 6.189], [6.099, 1.043, 11.279], [7.074, 5.979, 9.518], [6.546, 2.873, 1.89], [9.854, 5.514, 5.125], [6.359, 6.271, 6.683], [2.678, 5.021, 8.765], [5.157, 3.945, 7.585], [11.333, 8.981, 9.692], [8.926, 5.94, 2.725], [0.754, 1.228, 6.274], [6.209, 5.462, 3.164], [7.036, 5.241, 0.402], [3.567, 11.167, 10.622], [9.325, 2.768, 10.309], [8.871, 8.216, 1.318], [1.148, 10.035, 0.584], [8.99, 4.061, 0.868], [4.885, 9.308, 5.827], [8.871, 7.644, 7.102], [4.832, 0.732, 1.875], [7.206, 0.631, 3.62], [11.263, 0.959, 11.359], [2.35, 1.969, 3.793], [11.12, 7.223, 0.484], [6.531, 8.303, 11.268]], "Ta": [[4.129, 1.259, 0.056], [4.298, 6.069, 3.081], [10.188, 2.38, 0.561], [8.095, 9.517, 0.045], [10.335, 4.423, 3.575], [1.535, 2.584, 5.36], [6.735, 4.924, 7.959], [11.122, 9.942, 4.085], [6.879, 0.932, 1.807], [10.642, 7.321, 10.218], [4.501, 11.088, 6.239], [2.618, 6.626, 9.996], [5.88, 6.622, 11.155], [3.025, 10.332, 8.926], [8.341, 4.37, 10.508], [2.09, 8.599, 1.68], [2.882, 0.238, 2.932], [7.479, 4.426, 2.283], [7.976, 8.976, 8.296], [10.227, 7.298, 2.291], [7.942, 11.289, 5.217], [3.605, 2.91, 8.016], [1.028, 4.103, 9.529], [0.112, 10.671, 10.769]]}}, "structure_relaxed_by_dft": {"cubic_cell_side_angstrom": 11.396, "positions_angstrom": {"Bi": [[2.097, 3.633, 1.473], [6.361, 1.005, 8.972], [7.917, 7.291, 4.853], [10.187, 5.707, 7.191], [4.47, 7.409, 6.745], [10.493, 0.195, 7.228]], "O": [[3.406, 1.646, 6.621], [0.206, 3.615, 11.214], [4.43, 1.969, 9.339], [2.63, 10.491, 6.909], [4.427, 6.787, 4.686], [11.331, 5.606, 2.819], [2.661, 6.956, 2.571], [4.71, 10.939, 8.21], [8.458, 4.454, 7.305], [2.389, 3.872, 6.474], [3.956, 0.084, 4.358], [11.15, 3.971, 8.208], [3.157, 9.743, 2.273], [11.059, 9.915, 5.947], [8.893, 8.157, 9.618], [9.519, 10.892, 3.802], [2.429, 1.118, 1.199], [2.712, 7.924, 11.362], [0.662, 6.322, 9.464], [4.828, 6.446, 1.18], [2.249, 5.272, 11.227], [1.932, 2.579, 9.145], [9.647, 10.538, 10.856], [8.643, 1.314, 1.214], [3.481, 4.357, 3.084], [2.812, 8.407, 8.836], [4.53, 6.478, 9.696], [1.136, 11.03, 9.106], [8.583, 3.612, 3.646], [6.12, 8.388, 7.914], [8.387, 10.359, 7.145], [9.755, 8.153, 3.884], [7.48, 9.389, 4.896], [0.262, 3.493, 4.919], [6.981, 3.373, 9.347], [9.622, 5.606, 10.003], [3.769, 3.098, 0.253], [7.287, 10.177, 9.652], [10.863, 2.904, 2.34], [7.314, 10.414, 1.217], [1.098, 10.941, 3.527], [9.11, 1.037, 5.876], [0.403, 8.464, 2.831], [6.219, 0.352, 6.145], [6.05, 1.022, 11.131], [7.064, 5.865, 9.413], [6.551, 2.793, 1.918], [9.797, 5.536, 5.108], [6.274, 6.149, 6.602], [2.719, 4.928, 8.732], [5.152, 3.795, 7.478], [11.384, 8.823, 9.843], [8.743, 6.079, 2.511], [0.69, 1.152, 6.204], [6.195, 5.394, 3.161], [6.924, 5.029, 0.358], [3.381, 11.105, 10.485], [9.312, 2.688, 10.256], [9.378, 8.055, 0.687], [0.952, 9.898, 0.733], [8.963, 4.012, 0.891], [4.763, 9.283, 5.788], [8.699, 7.555, 6.9], [4.766, 0.625, 1.778], [7.034, 0.569, 3.567], [11.366, 1.014, 0.034], [2.321, 1.965, 3.705], [0.183, 7.074, 0.697], [6.69, 8.078, 11.293]], "Ta": [[4.073, 1.268, 11.378], [4.284, 5.982, 3.045], [10.14, 2.325, 0.645], [8.087, 9.475, 11.218], [10.422, 4.223, 3.773], [1.799, 2.385, 5.463], [6.725, 4.816, 7.846], [10.972, 9.88, 4.106], [6.79, 0.857, 1.747], [10.556, 7.308, 10.475], [4.381, 11.043, 6.154], [2.623, 6.63, 9.979], [5.857, 6.485, 11.044], [2.909, 10.28, 8.764], [8.308, 4.283, 10.436], [2.004, 8.436, 1.642], [2.799, 0.203, 2.853], [7.491, 4.368, 2.299], [7.852, 8.851, 8.105], [10.294, 7.149, 2.277], [7.813, 11.213, 5.171], [3.435, 3.107, 7.974], [0.965, 4.155, 9.569], [0.138, 10.666, 10.708]]}}, "run_times": ["r²SCAN response to a field in our DFT code, 8 runs (99 to 100 atoms): 40 to 48 s each on one H100.", "r²SCAN+rVV10 relaxation in our DFT code, 4 runs (99 to 100 atoms): 115 to 162 s each on 8 vCPUs (AMD EPYC, Intel Xeon).", "r²SCAN+rVV10 force constants in our DFT code, along moves proposed by the learned potential PET-MAD-S 1.6, 4 runs (99 to 100 atoms): 211 to 254 s each on 8 vCPUs (AMD EPYC)."]}